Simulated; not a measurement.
{"formula": "C12H10Br2N2Zn", "space_group": "P-1", "property": "orbital make-up of the electronic states", "method": {"name": "r²SCAN+rVV10, with Löwdin's projections of the states", "program": "our DFT code", "known_error": "In our tests on 61 crystals, our DFT code and VASP agreed within 0.05 eV on a centre and 1 point on a share nine times in ten, but another choice of orbitals often changes a share by 10 to 60% of itself, and typically moves a centre by 0.1 eV, or by 0.3 for an early metal's d and 0.7 for a metal's p."}, "notes": ["Our DFT code projects the states on free atoms' orbitals, made orthogonal by Löwdin's method, and our own script averages over energy, so counts and shares are approximate.", "A shell's centre is the mean energy of the middle 80% of its filled states, over all its element's atoms, and its marks are the means around their 10% and 90% points. Its count includes its share of the bonds, so a formally empty shell has one too.", "What a shell has below the lowest energy that is counted, as in the 2s bands of N, O and F, is left out, so its count can be short.", "In our tests against measurement (in arXiv:1505.05245 and arXiv:2007.11150), r²SCAN put the d states of Zn and Cd 1.6 to 3.2 eV too high.", "Energies are from the valence-band top, and states are counted down to −12 eV, or −17 for Zn 3d. A shell may have gaps between its marks, so its centre is a mean and needn't be a level. Weight in a distant band can pull a mark far out, and the centre too.", "The shares of the highest filled and the lowest empty state are means over any states that are degenerate with them. Those within 0.3 eV can differ, since a flatter band nearby can outweigh that state.", "The rest of the states lies in shells that aren't named, such as most elements' outer s, or in no orbital, as between the atoms. Most metals' empty p shells aren't projected on, so their neighbours' counts and shares take in part of that weight.", "These states are calculated without spin–orbit coupling, which would split Br 4p.", "The remaining notes are on the crystal's structure and ground state.", "In a crystal of molecules, the gap in r²SCAN+rVV10 was typically 35 to 45% narrower than by G₀W₀ in our tests."], "structure": {"cell": {"a": 7.673, "b": 8.737, "c": 10.043, "alpha": 103.2, "beta": 100.6, "gamma": 98.32}, "sites": [["N", "2i", 0.1803, 0.0805, 0.2991], ["N", "2i", 0.251, 0.9469, 0.051], ["H", "2i", 0.1121, 0.5177, 0.39], ["H", "2i", 0.1194, 0.3553, 0.5693], ["H", "2i", 0.1588, 0.0747, 0.4993], ["H", "2i", 0.1506, 0.3894, 0.1524], ["H", "2i", 0.2275, 0.1613, -0.0044], ["H", "2i", 0.2608, 0.0446, 0.8093], ["H", "2i", 0.3434, 0.6707, 1.0158], ["H", "2i", 0.3444, 0.8892, 0.603], ["H", "2i", 0.428, 0.5162, 0.8061], ["H", "2i", 0.4267, 0.6261, 0.5987], ["Zn", "2i", 0.215, 0.8531, 0.2172], ["C", "2i", 0.129, 0.3942, 0.3648], ["C", "2i", 0.1322, 0.3055, 0.4632], ["C", "2i", 0.1559, 0.1478, 0.4253], ["C", "2i", 0.152, 0.3239, 0.2321], ["C", "2i", 0.1808, 0.1675, 0.2037], ["C", "2i", 0.2215, 0.0911, 0.0718], ["C", "2i", 0.2959, 0.8668, 0.9273], ["C", "2i", 0.2958, 0.9289, 0.8103], ["C", "2i", 0.3433, 0.7179, 0.9248], ["C", "2i", 0.3417, 0.8409, 0.693], ["C", "2i", 0.3905, 0.6314, 0.8072], ["C", "2i", 0.3889, 0.6924, 0.6908], ["Br", "2i", 0.0671, 0.3222, 0.8324], ["Br", "2i", 0.4502, 0.7574, 0.3342]], "relaxed_in": "r²SCAN+rVV10", "starting_structure": "a measured one from the Crystallography Open Database"}, "values": {"filled_shells": {"N 2p": {"electrons_per_atom": 3.6, "centre_eV": -4.82, "lower_mark_eV": -9.7, "upper_mark_eV": -1.5}, "H 1s": {"electrons_per_atom": 0.7, "centre_eV": -5.69, "lower_mark_eV": -9.6, "upper_mark_eV": -2.9}, "Zn 3d": {"electrons_per_atom": 10.0, "centre_eV": -5.18, "lower_mark_eV": -5.8, "upper_mark_eV": -3.9}, "C 2p": {"electrons_per_atom": 2.8, "centre_eV": -4.77, "lower_mark_eV": -9.3, "upper_mark_eV": -1.0}, "Br 4p": {"electrons_per_atom": 5.7, "centre_eV": -0.9, "lower_mark_eV": -2.7, "upper_mark_eV": -0.3}}, "shares_within_0.3_eV_of_the_valence_band_top_percent": {"C 2p": 49, "Br 4p": 44, "N 2p": 5, "Zn 3d": 1, "the rest": 1}, "shares_within_0.3_eV_of_the_conduction_band_bottom_percent": {"C 2p": 67, "N 2p": 28, "Br 4p": 1, "the rest": 3}, "shares_of_the_highest_filled_state_percent": {"C 2p": 75, "Br 4p": 14, "N 2p": 9, "Zn 3d": 1, "the rest": 1}, "shares_of_the_lowest_empty_state_percent": {"C 2p": 70, "N 2p": 26, "the rest": 4}}, "ground_state": {"method": "r²SCAN+rVV10", "program": "our DFT code", "energy_above_hull_meV_per_atom": 202, "magnetic_order": "none"}, "run_times": {"this_property": ["Our DFT code, r²SCAN+rVV10 single point with density of states (54 atoms, 36 k-points, 336-point k-mesh for the density of states): 1.8 min on 16 vCPUs (AMD EPYC)."]}}